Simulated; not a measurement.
{"formula": "Y6Co2Au", "space_group": "Immm", "property": "magnetic ordering temperature, exchange couplings and magnons", "method": {"name": "r²SCAN linear response, with a classical Monte Carlo", "program": "The DFT code and UppASD 6.0.2"}, "notes": ["The spins are turned slightly, with all the electrons free to relax, and the energy is mapped on E = −Σ J e·e over pairs of unit vectors, so a positive J favours parallel spins.", "The model leaves out anisotropy, which can hold a collinear order against a small gain.", "The Curie–Weiss temperature is much rougher than an ordering temperature, and can have the wrong sign where couplings compete.", "A coupling's neighbours are the number of such pairs that an atom of its first site has, on average.", "An element's sites are numbered as they come in the structure.", "The values leave out spin–orbit coupling.", "The remaining notes are on the crystal's structure and ground state.", "r²SCAN puts the magnetic metals Cr, Fe and Co too low in energy beside many of their compounds, so one that has been made can seem unstable, most of all where that element is among its competing phases.", "r²SCAN can give a metal moments that are too large, or that the real one lacks, and can choose the wrong order."], "caution": "Some of these results are doubtful; see the notes after them.", "structure": {"cell": {"a": 9.37, "b": 9.673, "c": 9.797}, "sites": [["Y", "8l", 0, 0.2943, 0.2201], ["Y", "8m", 0.2067, 0, 0.1783], ["Y", "8n", 0.2922, 0.316, 0], ["Co", "4g", 0, 0.1156, 0], ["Co", "4i", 0, 0, 0.3892], ["Au", "2b", 0, 0.5, 0.5], ["Au", "2d", 0.5, 0, 0.5]], "relaxed_in": "r²SCAN", "starting_structure": "a calculated one from the Alexandria database"}, "values": {"curie_temperature_K": null, "mean_field_temperature_K": 523, "curie_weiss_temperature_K": 522, "model_keeps_the_order": false, "magnon_bandwidth_meV": null, "mean_spins_with_what_they_induce_μB": {"Co1": 0.5, "Co2": 0.97}, "chief_couplings": [{"pair": "Co2–Co2", "distance_Å": 2.17, "neighbours": 1, "J_meV": 121.9}, {"pair": "Co2–Co2", "distance_Å": 7.26, "neighbours": 4, "J_meV": -1.4}, {"pair": "Co1–Co1", "distance_Å": 2.24, "neighbours": 1, "J_meV": 81.9}, {"pair": "Co1–Co2", "distance_Å": 3.97, "neighbours": 2, "J_meV": 5.8}, {"pair": "Co1–Co2", "distance_Å": 6.08, "neighbours": 2, "J_meV": 3.4}, {"pair": "Co1–Co2", "distance_Å": 6.08, "neighbours": 4, "J_meV": 0.7}]}, "ground_state": {"method": "r²SCAN", "program": "dft", "energy_above_hull_meV_per_atom": 40, "magnetic_order": "ferrimagnetic"}, "notes_on_the_results": {"notes": ["In this calculation it is a metal. The moments on Y1 (0.22 μB), Y2 (0.23 μB) and Y3 (0.28 μB) count as induced, and not as spins. Induced moments are by Hirshfeld's partitioning. The spins of Co2 are given the atoms' own moments, by Hirshfeld's partitioning, since the DFT code's figure for the moment that turns with each is much smaller, or of the other sign. The magnons depend on that choice, and are rough.", "All of one atom's couplings add up to: Co1 +110, Co2 +147 meV. The model fades them out between 12 and 24 Å, and each sum is of the faded ones, though the chief couplings are given whole.", "Cooled in UppASD, the model ends in a spiral with a period of about 34 Å, 0.40 meV per spin below this order. That gain is 0.6% of the cooled state's energy. In that state the Co1–Co2 pairs at 6.08 Å that are parallel in this order have a mean cosine of +0.74, and the Co1–Co1 pairs at 7.44 Å that are parallel in this order have a mean cosine of −0.25.", "In a classical Monte Carlo (UppASD) the cooled state orders at 120 K, against 523 K in mean field. Since that state isn't the collinear order that was calculated, only the mean-field figure, which is nearly the same for both, is given as a value. Moments this small change their size as they turn, which the model leaves out, so the temperatures may be wrong by a factor of two or more.", "The response is on a k-mesh of 216 points, with a smearing of 0.1 eV.", "A metal's distant couplings converge slowly. In our test on 142 metals of up to 16 atoms, by the force theorem, a k-mesh 1.5 times as fine, with the couplings faded out by 36 Å, changed the mean-field temperature by a median 1%. It changed those stiffnesses and magnon speeds that we would give as values by a median 3%, and one in ten by over 14%, and it reversed the order's stability against small turns in 9 of the metals."]}, "run_times": {"this_property": ["r²SCAN single point (18 atoms, 32 k-points, spin-polarised, light settings): 59 s on 4 vCPUs (Intel Xeon).", "r²SCAN single point with exchange couplings (18 atoms, 6×6×6 k-mesh, spin-polarised): 19 min on 16 vCPUs (Intel Xeon).", "UppASD, classical Heisenberg Monte Carlo temperature scan with the model's ground state (4 spins and 1,058 couplings per cell, supercells of some thousands of spins): 2.5 min on 2 vCPUs (AMD EPYC).", "Together these used 5.3 vCPU-hours."]}}